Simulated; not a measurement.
{"formula": "CoRh9Ir2", "space_group": "P4/mmm", "property": "magnetic ground state among collinear orders", "method": {"name": "r²SCAN", "program": "dft", "known_error": "On metals of V to Ni other than oxides and halides in our tests, it told rightly whether a magnet has a net moment or is an antiferromagnet in 82 of 96, made strong magnets' net moments 14% too large on average, and gave moments to 13 of 22 that have no magnetic order. Its competing phases and elements may have used any of our builds. Put on one zero, their energies agreed within 0.13 meV per atom in nine of ten, but about one magnetic run in fifty ended in another state."}, "notes": ["The moments are spins alone, and a site's is that within a sphere whose radius is about 0.4 of its atom's shortest bond.", "A label such as Rh1 counts that element's sites, in the structure's order.", "The values with spin–orbit coupling rest on a further run, with no atom moved and the spins started along c. All the others leave it out.", "r²SCAN puts the magnetic metals Cr, Fe and Co too low in energy beside many of their compounds, so one that has been made can seem unstable, most of all where that element is among its competing phases.", "Plain r²SCAN's moments in the antiferromagnetic metals that we tested were about right where the measured ones are large, but 1 to 2 μB too high where those are about 2 μB or less. Plain r²SCAN also gives moments, small or large, to many metals that have no magnetic order."], "caution": "Some of these results are doubtful; see the notes after them.", "values": {"magnetic_order": "antiferromagnetic", "kind_of_order_is_decided_in_this_method": true, "net_moment_μB_per_formula_unit": 0.0, "site_moments_μB": {"Co": [2.23, -2.23], "Rh1": [0.3, -0.3], "Rh4": [0.24, -0.24], "Ir": [0.1, -0.1]}, "with_spin_orbit": {"sizes_of_spin_moments_μB": {"Co": 2.22, "Rh": {"from": 0.0, "to": 0.3}}}, "without_it_on_the_same_k_points": {"sizes_of_spin_moments_μB": {"Co": 2.22, "Rh": {"from": 0.0, "to": 0.3}}}, "list_of_orders": [{"order": "the ground state's order (spins opposed in none of the Co–Co pairs at 3.80 Å and all at 11.33 Å)", "energy_meV_per_magnetic_atom": -17.6}, {"order": "spins opposed in half of the Co–Co pairs at 3.80 Å and all at 11.33 Å", "energy_meV_per_magnetic_atom": -11.7}, {"order": "spins opposed in half of the Co–Co pairs at 3.80 Å and none at 11.33 Å", "energy_meV_per_magnetic_atom": -7.6}, {"order": "parallel spins", "energy_meV_per_magnetic_atom": 0}, {"order": "spins opposed in all of the Co–Co pairs at 3.80 Å and none at 11.33 Å", "energy_meV_per_magnetic_atom": 63}]}, "structure": {"cell": {"a": 3.801, "c": 11.325}, "sites": [["Co", "1a", 0, 0, 0], ["Rh", "1c", 0.5, 0.5, 0], ["Rh", "2e", 0, 0.5, 0.5], ["Rh", "2h", 0.5, 0.5, 0.3337], ["Rh", "4i", 0, 0.5, 0.1631], ["Ir", "2g", 0, 0, 0.3297]], "relaxed_in": "r²SCAN", "starting_structure": "a calculated one from the Alexandria database"}, "ground_state": {"method": "r²SCAN", "program": "dft", "energy_above_hull_meV_per_atom": 22}, "notes_on_the_results": {"notes": ["By their coarse meshes of k-points, the list's energies can be several meV off.", "Spins are parallel out to 10.75 Å, and opposed in all of the Co–Co pairs at 11.33 Å and in none at 11.40 Å. The spins form alternating (001) layers, 11.3 Å apart.", "This is the lowest state found from seven collinear starts. The list's distances and energies, per Co, are from rougher runs with fewer k-points, on the structure relaxed from parallel spins. With the two compared states relaxed and with the full k-points, this state lies 18.0 meV per Co below parallel spins. The list leaves out further states, from +77 up."]}}